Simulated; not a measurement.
{"material": "amorphous SiO₂/largely crystalline HfO₂ with an oxide layer of 75% Sn and 25% La", "family": "dipole layers between amorphous silica and largely crystalline hafnia", "design": {"dopant": "Sn", "codopant": "La", "share": 25}, "added_cations_1e14_per_cm2": {"La": 1.81, "Sn": 5.44}, "method": "Learned potentials made this structure. NEP89 quenched the two films, and PET-MAD relaxed them, and then, with every mass set to 25 u, melted the middle of the stack at 5000 K, held it at 3200 K for 4.5 ps, cooled it to 1400 K in 9 ps and then to 100 K, and relaxed it. r²SCAN at 500 eV (PAW, Γ point, dipole correction) then relaxed it for up to 12 steps, towards 0.12 eV/Å. Atoms tagged 0 stayed where the potentials put them, and those tagged 2 moved as one body. The undoped stacks' and crystalline oxides' values were calculated beforehand in the DFT code, with the same PAW files. A threshold shift is the vacuum step of a blank, which is the same stack with a layer of HfO₂, less this stack's.", "check_against_measurements": "This method missed its check: for six elements, differences between mean shifts were 0.32 V off, where 0.25 was allowed and predicting no change gives 0.44. That supports a large change's direction, and not its size. The other quantities are unchecked. No measured shift was compared for Sn.", "limits": "There is no silicon channel, gate metal or fixed charge, and the layer was put at the interface by hand. The potentials have no explicit long-range electrostatics. PET-MAD's energies favour large dipoles more than r²SCAN's do, so it probably exaggerates differences between layers. The slab's free faces can set its gap. The melt's height is fixed by an assumed volume for each oxide, which the added thickness mostly repeats.", "note": "This is one small glass. Its step scatters from glass to glass by 0.6 to 1.2 V, depending on the layer, so only the mean of many is a prediction. A state's shares are as the DFT code divides it among the atoms, and another division would give other shares.", "zero_of_the_shifts": "The blank only adds HfO₂ to HfO₂, which should shift nothing, yet its vacuum step lies 0.26 ± 0.05 V from that of the stack with no layer, for an unknown cause. So the zero of these shifts is unsure by about that much, and those from the blank were mostly more negative than the measured ones. This layer's mean shift is negative from the blank and positive from the stack with no layer, so the calculation doesn't show which way it moves a threshold.", "threshold_shift_of_all_cells_V": {"mean": -0.218, "standard_error": 0.074, "cells": 124, "mean_from_the_stack_with_no_layer": 0.048}, "r2SCAN": {"vacuum_step_hafnia_less_silica_eV": -1.384, "slab_gap_eV": 3.08, "highest_filled_state_shares": {"Si": 0.01, "O": 0.96, "Hf": 0.0, "Sn": 0.02, "La": 0.01}, "lowest_empty_state_shares": {"Si": 0.03, "O": 0.56, "Hf": 0.04, "Sn": 0.36, "La": 0.01}, "threshold_shift_V": -0.034, "largest_force_left_eV_per_angstrom": 0.084, "dopants": {"La": {"effective_coordination_number": 6.18, "oxygen_bond_angstrom": 2.472, "share_of_its_oxygens_on_Si": 0.55, "share_of_its_oxygens_on_Hf": 0.45}, "Sn": {"effective_coordination_number": 4.71, "oxygen_bond_angstrom": 2.015, "share_of_its_oxygens_on_Si": 0.35, "share_of_its_oxygens_on_Hf": 0.48}}, "Si_O_Si_bridges": 39, "oxygens_on_one_Si": 18, "O_O_bonds": 0}, "structure_from_the_learned_potentials": {"cell_angstrom": [10.5, 10.5, 29.0], "elements": "Si O O Si Si Si Si O O Si Si O Si O O O O O O Si O O Si O O O O Si O Si O Si O O O O O O Si O O O Si O Si O Si Si O Si O Si Si O O Si O O O O O O O Si O Si O O O O O O O O O Hf Hf Hf O O O Hf O Hf O Hf O Hf Hf Hf O O O Hf O O Hf Hf O O Hf Hf O O O Hf O O Hf O O Hf O O O O O Hf Hf O O Hf O O Hf O O Hf Hf O O O O O O O O O O O Hf O O O O O Sn O O Sn O O Sn La O O O Sn Sn O O O Sn O La O O", "tags": "00011000001101010111011001100101111101110100111110001101111001001010101012121222221222212211211211212121112211121121212211221222211121121121112211111111111111111111111", "positions_angstrom": [[0.76, 0.581, 5.73], [4.452, 4.374, 7.896], [8.65, 3.185, 6.619], [2.008, 3.365, 11.607], [10.104, 4.983, 10.247], [4.683, 7.5, 6.43], [5.706, 1.906, 5.823], [0.191, 9.733, 6.437], [2.17, 0.05, 5.078], [8.631, 1.666, 6.03], [6.097, 6.931, 10.408], [4.577, 6.564, 10.003], [9.533, 9.768, 7.58], [5.246, 3.452, 14.244], [4.379, 6.017, 5.817], [0.726, 4.063, 10.951], [1.183, 1.844, 6.656], [4.19, 1.366, 12.431], [8.916, 5.009, 11.322], [8.706, 0.725, 13.019], [5.341, 3.475, 5.558], [8.073, 9.435, 10.098], [7.955, 5.616, 12.445], [3.704, 10.429, 7.333], [3.813, 7.754, 7.786], [6.23, 0.567, 11.188], [0.129, 6.515, 10.108], [9.352, 4.511, 7.223], [2.787, 3.875, 5.92], [2.839, 6.102, 16.488], [4.206, 8.718, 5.439], [1.557, 1.298, 18.374], [10.24, 10.077, 9.018], [8.498, 6.997, 13.117], [0.025, 8.868, 11.269], [5.721, 9.968, 8.894], [7.197, 1.58, 5.28], [5.985, 8.427, 11.045], [3.191, 4.339, 8.98], [6.576, 5.902, 11.567], [8.646, 0.603, 7.273], [3.262, 3.87, 10.553], [1.56, 3.396, 6.867], [2.054, 3.38, 8.412], [3.288, 7.141, 9.172], [2.713, 3.881, 12.983], [1.012, 7.6, 10.962], [5.048, 1.735, 11.116], [2.265, 8.076, 9.985], [7.62, 7.162, 7.578], [9.89, 1.242, 5.037], [4.726, 0.668, 8.363], [6.521, 9.751, 10.281], [5.634, 3.224, 11.322], [8.622, 8.436, 7.575], [9.571, 9.918, 10.491], [7.084, 6.864, 9.108], [4.259, 1.464, 9.692], [4.256, 5.391, 16.293], [9.582, 4.357, 8.819], [0.354, 4.46, 6.588], [1.548, 6.975, 12.34], [4.675, 0.869, 5.103], [4.265, 4.461, 6.272], [9.291, 0.663, 11.491], [3.661, 10.243, 5.708], [2.484, 5.784, 8.866], [8.454, 5.859, 6.994], [3.153, 9.348, 12.463], [5.608, 1.663, 7.44], [7.677, 4.59, 13.614], [6.298, 7.531, 6.691], [4.383, 9.215, 17.574], [6.599, 1.573, 23.961], [6.28, 10.494, 18.649], [5.161, 1.572, 22.435], [7.193, 3.145, 14.871], [10.416, 5.067, 22.431], [6.273, 10.32, 22.148], [9.044, 5.066, 23.899], [3.747, 6.827, 21.955], [10.411, 1.571, 22.432], [3.539, 0.913, 14.94], [5.158, 8.573, 22.44], [3.745, 10.325, 21.952], [7.746, 10.32, 23.533], [9.005, 3.311, 21.947], [3.924, 6.822, 19.731], [7.749, 6.819, 23.533], [7.749, 3.316, 23.531], [1.376, 9.371, 17.028], [2.766, 8.626, 19.865], [3.788, 8.577, 23.913], [6.117, 4.737, 18.128], [9.543, 1.626, 20.3], [8.999, 6.821, 21.948], [4.309, 10.25, 19.566], [9.248, 10.26, 19.705], [1.347, 8.572, 23.96], [7.966, 8.387, 19.126], [2.496, 6.821, 23.537], [8.798, 3.465, 19.794], [6.282, 3.32, 22.14], [9.894, 3.617, 18.217], [10.159, 5.037, 20.365], [10.214, 0.38, 15.867], [1.032, 3.319, 22.14], [6.604, 5.068, 23.96], [0.911, 4.798, 18.55], [5.198, 8.494, 20.254], [4.562, 3.429, 18.12], [2.498, 3.319, 23.534], [7.14, 2.839, 18.804], [10.278, 8.54, 20.279], [1.025, 6.821, 22.147], [7.717, 5.315, 19.385], [1.023, 10.322, 22.146], [8.988, 6.795, 19.823], [2.494, 10.322, 23.537], [9.04, 8.571, 23.903], [6.906, 8.438, 15.988], [6.293, 8.511, 17.863], [3.789, 1.572, 23.909], [3.754, 3.318, 21.951], [3.651, 3.375, 19.878], [6.274, 6.822, 22.149], [1.352, 5.069, 23.96], [10.41, 8.572, 22.433], [5.165, 5.069, 22.436], [1.768, 2.747, 19.164], [0.741, 0.082, 19.158], [8.543, 1.874, 15.946], [8.995, 10.322, 21.946], [4.988, 5.002, 20.275], [4.68, 1.602, 20.344], [6.6, 8.57, 23.963], [1.816, 4.808, 16.745], [0.009, 6.704, 18.446], [1.347, 1.575, 23.961], [6.993, 4.349, 16.47], [1.238, 8.392, 18.686], [1.034, 1.582, 16.874], [3.793, 5.07, 23.905], [9.039, 1.566, 23.906], [9.67, 8.954, 15.723], [2.3, 7.072, 15.306], [3.046, 9.682, 16.035], [3.092, 0.776, 18.259], [7.914, 9.786, 13.395], [7.251, 1.368, 17.453], [1.617, 1.798, 11.806], [4.458, 6.309, 13.024], [8.324, 8.236, 14.602], [5.591, 0.093, 13.918], [5.504, 6.708, 18.34], [7.49, 1.744, 13.329], [5.935, 1.596, 15.961], [3.064, 7.609, 13.503], [2.357, 0.528, 13.134], [2.687, 6.953, 17.932], [9.964, 0.971, 13.971], [8.901, 0.199, 17.802], [4.652, 4.425, 12.611], [4.285, 8.763, 14.762], [3.675, 3.082, 15.962], [1.44, 10.109, 14.669], [2.516, 5.159, 19.804]]}, "structure_after_r2SCAN": {"cell_angstrom": [10.5, 10.5, 29.0], "elements": "Si O O Si Si Si Si O O Si Si O Si O O O O O O Si O O Si O O O O Si O Si O Si O O O O O O Si O O O Si O Si O Si Si O Si O Si Si O O Si O O O O O O O Si O Si O O O O O O O O O Hf Hf Hf O O O Hf O Hf O Hf O Hf Hf Hf O O O Hf O O Hf Hf O O Hf Hf O O O Hf O O Hf O O Hf O O O O O Hf Hf O O Hf O O Hf O O Hf Hf O O O O O O O O O O O Hf O O O O O Sn O O Sn O O Sn La O O O Sn Sn O O O Sn O La O O", "tags": "00011000001101010111011001100101111101110100111110001101111001001010101012121222221222212211211211212121112211121121212211221222211121121121112211111111111111111111111", "positions_angstrom": [[0.76, 0.581, 5.73], [4.452, 4.374, 7.896], [8.65, 3.185, 6.619], [2.025, 3.48, 11.598], [10.112, 5.059, 10.199], [4.683, 7.5, 6.43], [5.706, 1.906, 5.823], [0.191, 9.733, 6.437], [2.17, 0.05, 5.078], [8.631, 1.666, 6.03], [6.067, 6.961, 10.381], [4.54, 6.597, 9.996], [9.533, 9.768, 7.58], [5.395, 3.608, 14.05], [4.379, 6.017, 5.817], [0.752, 4.201, 10.953], [1.183, 1.844, 6.656], [4.235, 1.431, 12.372], [8.904, 5.11, 11.24], [8.827, 0.952, 12.867], [5.341, 3.475, 5.558], [8.09, 9.494, 10.086], [7.991, 5.777, 12.351], [3.704, 10.429, 7.333], [3.813, 7.754, 7.786], [6.261, 0.62, 11.15], [0.089, 6.599, 10.012], [9.352, 4.511, 7.223], [2.787, 3.875, 5.92], [2.934, 6.302, 16.279], [4.206, 8.718, 5.439], [1.623, 1.458, 18.17], [10.275, 10.085, 8.985], [8.426, 7.265, 12.838], [0.002, 8.922, 11.254], [5.725, 9.977, 8.888], [7.197, 1.58, 5.28], [5.999, 8.451, 11.025], [3.182, 4.364, 8.951], [6.543, 5.896, 11.529], [8.646, 0.603, 7.273], [3.281, 3.968, 10.54], [1.56, 3.396, 6.867], [2.054, 3.38, 8.412], [3.25, 7.153, 9.144], [2.786, 3.956, 12.965], [0.98, 7.667, 10.884], [5.081, 1.778, 11.046], [2.212, 8.117, 9.882], [7.62, 7.162, 7.578], [9.89, 1.242, 5.037], [4.726, 0.668, 8.363], [6.535, 9.782, 10.271], [5.66, 3.27, 11.19], [8.622, 8.436, 7.575], [9.592, 9.983, 10.447], [7.068, 6.876, 9.1], [4.238, 1.476, 9.668], [4.323, 5.567, 16.033], [9.582, 4.357, 8.819], [0.354, 4.46, 6.588], [1.548, 6.983, 12.225], [4.675, 0.869, 5.103], [4.265, 4.461, 6.272], [9.37, 0.815, 11.333], [3.661, 10.243, 5.708], [2.459, 5.795, 8.818], [8.454, 5.859, 6.994], [2.926, 9.427, 12.12], [5.608, 1.663, 7.44], [7.905, 4.868, 13.631], [6.298, 7.531, 6.691], [4.463, 9.379, 17.296], [6.691, 1.731, 23.718], [6.364, 10.643, 18.431], [5.253, 1.73, 22.192], [7.33, 3.359, 14.739], [10.509, 5.226, 22.188], [6.365, 10.479, 21.906], [9.136, 5.224, 23.656], [3.84, 6.986, 21.713], [10.503, 1.73, 22.189], [3.554, 1.015, 14.842], [5.251, 8.732, 22.198], [3.838, 10.483, 21.71], [7.838, 10.479, 23.29], [9.098, 3.47, 21.705], [4.016, 6.982, 19.498], [7.841, 6.978, 23.291], [7.842, 3.475, 23.288], [1.437, 9.563, 16.839], [2.855, 8.79, 19.654], [3.88, 8.735, 23.67], [6.203, 4.896, 17.954], [9.622, 1.786, 20.055], [9.091, 6.98, 21.706], [4.4, 10.43, 19.352], [9.33, 10.416, 19.483], [1.439, 8.73, 23.717], [8.05, 8.523, 18.871], [2.588, 6.98, 23.295], [8.896, 3.627, 19.555], [6.374, 3.478, 21.897], [9.965, 3.792, 17.964], [10.261, 5.198, 20.119], [10.325, 0.486, 15.687], [1.125, 3.478, 21.897], [6.697, 5.226, 23.718], [0.986, 4.969, 18.305], [5.294, 8.651, 20.002], [4.624, 3.606, 17.882], [2.59, 3.478, 23.292], [7.217, 2.986, 18.619], [10.358, 8.691, 20.049], [1.118, 6.98, 21.904], [7.804, 5.472, 19.19], [1.116, 10.481, 21.904], [9.081, 6.954, 19.58], [2.586, 10.481, 23.294], [9.132, 8.73, 23.661], [6.931, 8.709, 15.729], [6.368, 8.677, 17.638], [3.881, 1.73, 23.667], [3.847, 3.476, 21.709], [3.721, 3.522, 19.634], [6.366, 6.981, 21.907], [1.445, 5.227, 23.718], [10.502, 8.731, 22.19], [5.258, 5.227, 22.194], [1.82, 2.922, 18.941], [0.802, 0.242, 18.955], [8.62, 1.992, 15.749], [9.088, 10.481, 21.704], [5.071, 5.15, 20.034], [4.794, 1.773, 20.118], [6.692, 8.729, 23.72], [1.866, 5.048, 16.478], [0.1, 6.873, 18.206], [1.439, 1.733, 23.719], [7.136, 4.56, 16.33], [1.327, 8.566, 18.484], [1.111, 1.742, 16.669], [3.885, 5.229, 23.662], [9.132, 1.725, 23.663], [9.74, 9.056, 15.522], [2.482, 7.422, 15.172], [3.097, 9.664, 15.761], [3.152, 0.941, 18.138], [8.016, 10.032, 13.256], [7.349, 1.523, 17.272], [1.644, 1.918, 11.74], [4.432, 6.399, 12.866], [8.372, 8.428, 14.382], [5.754, 0.351, 13.93], [5.591, 6.87, 18.1], [7.647, 2.01, 13.156], [6.012, 1.841, 15.82], [3.1, 7.774, 13.225], [2.42, 0.606, 12.986], [2.789, 7.138, 17.721], [10.109, 1.147, 13.806], [8.989, 0.33, 17.579], [4.706, 4.535, 12.431], [4.368, 8.991, 14.345], [3.71, 3.243, 15.711], [1.491, 10.146, 14.46], [2.603, 5.319, 19.552]]}, "run_times": ["melt and quench of 2 cells with the learned potential PET-MAD, 64 runs (167 atoms): 2,199 to 6,487 s each on 4 vCPUs (AMD EPYC, Intel Xeon).", "r²SCAN relaxation, 127 runs (167 atoms): 126 to 1,233 s each on 16 vCPUs (AMD EPYC, Intel Xeon).", "HSE06 single point, 4 runs (167 atoms): 661 to 1,401 s each on 16 vCPUs (AMD EPYC, Intel Xeon)."]}